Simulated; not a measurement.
{"formula": "La2Ni4IrGe3", "space_group": "P-4m2", "property": "Mössbauer parameters", "of": {"nucleus": "193Ir"}, "method": {"name": "r²SCAN", "program": "dft", "known_error": "These runs use the DFT code's usual PAW data, as the ground state did."}, "notes": ["The hyperfine field rests on the calculated magnetic order, leaves out its orbital and dipolar parts, which can be as large, and isn't given as a value. It has hardly been tested at this nucleus, and may be several times off.", "Spin–orbit coupling is left out, which can move the gradients at and beside Ir. In our tests it moved some heavy elements' by next to nothing, and Bi's in Bi₂Se₃ by over half.", "The gradients are those of the magnetic state, whose order, uneven filling of the orbitals or slight distortion can give a site a gradient or an asymmetry that the structure's symmetry forbids."], "caution": "The crystal's structure or ground state is in some doubt; see the notes after the results.", "structure": {"cell": {"a": 4.154, "c": 9.881}, "sites": [["La", "2g", 0, 0.5, 0.2511], ["Ni", "1a", 0, 0, 0], ["Ni", "1b", 0.5, 0.5, 0], ["Ni", "2g", 0, 0.5, 0.6321], ["Ir", "1c", 0.5, 0.5, 0.5], ["Ge", "1d", 0, 0, 0.5], ["Ge", "2g", 0, 0.5, 0.8789]], "relaxed_in": "r²SCAN", "starting_structure": "a calculated one from the Alexandria database"}, "values": {"sites": {"Ir": {"isomer_shift_mm_per_s": 1.06, "quadrupole_splitting_mm_per_s": 0.29, "Vzz_1e21_V_per_m2": 1.87, "asymmetry": 0, "Vzz_axis": "along c", "contact_hyperfine_field_T": null}}}, "ground_state": {"method": "r²SCAN", "program": "dft", "energy_above_hull_meV_per_atom": 78, "magnetic_order": "ferromagnetic", "kind_of_order_is_decided_in_this_method": false}, "notes_on_the_results": {"notes": ["The parameters are for atoms at rest. Velocities are for the γ ray of 73 keV. The splitting has the sign of eQVzz, for the ground level's tabulated quadrupole moment Q of +751 mb (Stone, IAEA, INDC(NDS)-0833, 2021).", "At Ir the calculation gives a contact hyperfine field of −2.5 T, counted as positive along the crystal's net spin moment.", "By Löwdin's projections in the DFT code, Ir's d orbitals hold 8.08 electrons, and dxy + dx²−y² − (dxz + dyz)/2 − dz² is −0.05, with z along the axis of Vzz. These counts move charge from anions to cations, so they compare only between sites with like neighbours, and to about 0.03 electron. A positive imbalance makes Vzz more positive, but uneven p orbitals, which aren't counted, often outweigh it.", "The isomer shift is against Ir metal, from the density at the nucleus by a straight line that is fitted to the measured shifts of 7 sites. So few sites make the known error itself unsure, and five of them are complex ions, which we calculated in salts of our own choice.", "The remaining notes are on the crystal's structure and ground state.", "The magnetic order is undecided, since the lowest states are too close to rank with confidence. DFT often gives a metal weak moments that the real one lacks, so this one's may not be real."]}, "run_times": {"this_property": ["r²SCAN single point with electric field gradients (10 atoms, 2,352 k-points, spin-polarised): 3.0 min on 16 vCPUs (Intel Xeon).", "r²SCAN single point with electric field gradients on a coarser k-mesh as a check (10 atoms, 1,152 k-points, spin-polarised): 8.8 min on 4 vCPUs (Intel Xeon).", "r²SCAN single point (10 atoms, 576 k-points, spin-polarised): 57 s on 16 vCPUs (AMD EPYC).", "Together these used 99 vCPU-minutes."]}}